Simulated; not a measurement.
{"series": "addition to dangling bonds, as the face changes (reaction: C₂H₄(g) → C₂H₄*; crystal: 4H-SiC; cover of the other sites: H; other atom's group: H)", "what_changes": "the face", "about": "These values are gathered from the members' own records, and the series may have further members that aren't given here. A pair of members is compared in the methods that have both. The methods disagree on it if two put it in opposite orders, each by more than any stated margin, and it's otherwise too close to tell if one is within that margin. Signs are counted likewise. A percentage is null where the mean size is within the margin. Agreement between methods doesn't show that they're right.", "quantities": [{"quantity": "the barrier from the lowest earlier minimum on the surface to the saddle, in eV", "methods_and_checks": ["Plane-wave PAW DFT on slabs in the DFT code, with no zero-point terms. A learned potential proposed the structures, r²SCAN+rVV10 converged them, and any other method is a single point on those. This sort of step missed our check against measurements. Against the measured activation energy of acetylene's sticking on Si(001), with zero-point terms added and the lowest of our mechanisms, r²SCAN+rVV10 was 0.50 eV too low (311% of its size). On the same structures the error was 0.48 eV (302%) in HSE06-D3(BJ), 0.41 eV (255%) in rev-vdW-DF2, 0.01 eV (6%) in RPBE. An apparent activation energy of sticking is only a rough measure of the saddle's energy from the gas. RPBE has no dispersion term, so can put a state that dispersion binds, as it does a large adsorbed molecule, far too high. The methods' agreement is therefore also counted without it. A value “on a cluster” is a hybrid's on the slab, corrected to the named method on a cluster that is cut from it, and so isn't independent of that hybrid's."], "members": [{"member": "(000-1) with bilayer steps, at a bare Si atom at a step's edge", "note": "A path with no barrier was found."}, {"member": "(000-1), at a bare C atom", "r²SCAN+rVV10": 0.1, "CCSD(T) on a cluster": 0.18, "HSE06-D3(BJ)": 0.12, "rev-vdW-DF2": 0.1, "RPBE": 0.34, "ωB97M-V": 0.21}, {"member": "(0001) with bilayer steps, at a bare C atom at a step's edge", "r²SCAN+rVV10": 0.33, "CCSD(T) on a cluster": 0.44, "HSE06-D3(BJ)": 0.34, "rev-vdW-DF2": 0.33, "RPBE": 0.59, "ωB97M-V": 0.47}, {"member": "(0001), at a bare Si atom", "note": "A path with no barrier was found."}, {"member": "(11-20), at a bare Si atom", "note": "A path with no barrier was found."}], "agreement": {"margin": 0.03, "all methods but CCSD(T) on a cluster and RPBE": {"on_each_member's_sign": {"agree": 2, "disagree": 0}, "on_each_pair's_order": {"agree": 1, "disagree": 0}}, "all methods": {"on_each_member's_sign": {"agree": 2, "disagree": 0}, "on_each_pair's_order": {"agree": 1, "disagree": 0}}, "HSE06-D3(BJ) against r²SCAN+rVV10": {"on_each_member's_sign": {"agree": 2, "disagree": 0}, "on_each_pair's_order": {"agree": 1, "disagree": 0}, "mean_difference": 0.015, "mean_absolute_difference_as_percent_of_the_mean_size": 7.0, "mean_absolute_difference_in_changes_between_members_as_percent_of_their_mean_size": 4.3}, "rev-vdW-DF2 against r²SCAN+rVV10": {"on_each_member's_sign": {"agree": 2, "disagree": 0}, "on_each_pair's_order": {"agree": 1, "disagree": 0}, "mean_difference": 0.0, "mean_absolute_difference_as_percent_of_the_mean_size": 0.0, "mean_absolute_difference_in_changes_between_members_as_percent_of_their_mean_size": 0.0}, "ωB97M-V against r²SCAN+rVV10": {"on_each_member's_sign": {"agree": 2, "disagree": 0}, "on_each_pair's_order": {"agree": 1, "disagree": 0}, "mean_difference": 0.125, "mean_absolute_difference_as_percent_of_the_mean_size": 58.1, "mean_absolute_difference_in_changes_between_members_as_percent_of_their_mean_size": 13.0}, "CCSD(T) on a cluster against r²SCAN+rVV10": {"on_each_member's_sign": {"agree": 2, "disagree": 0}, "on_each_pair's_order": {"agree": 1, "disagree": 0}, "mean_difference": 0.095, "mean_absolute_difference_as_percent_of_the_mean_size": 44.2, "mean_absolute_difference_in_changes_between_members_as_percent_of_their_mean_size": 13.0}, "RPBE against r²SCAN+rVV10": {"on_each_member's_sign": {"agree": 2, "disagree": 0}, "on_each_pair's_order": {"agree": 1, "disagree": 0}, "mean_difference": 0.25, "mean_absolute_difference_as_percent_of_the_mean_size": 116.3, "mean_absolute_difference_in_changes_between_members_as_percent_of_their_mean_size": 8.7}}}, {"quantity": "the largest rise on the whole way from the reactants to the products, any desorption included, in eV", "methods_and_checks": ["Plane-wave PAW DFT on slabs in the DFT code, with no zero-point terms. A learned potential proposed the structures, r²SCAN+rVV10 converged them, and any other method is a single point on those. This sort of step missed our check against measurements. Against the measured activation energy of acetylene's sticking on Si(001), with zero-point terms added and the lowest of our mechanisms, r²SCAN+rVV10 was 0.50 eV too low (311% of its size). On the same structures the error was 0.48 eV (302%) in HSE06-D3(BJ), 0.41 eV (255%) in rev-vdW-DF2, 0.01 eV (6%) in RPBE. An apparent activation energy of sticking is only a rough measure of the saddle's energy from the gas. RPBE has no dispersion term, so can put a state that dispersion binds, as it does a large adsorbed molecule, far too high. The methods' agreement is therefore also counted without it. A value “on a cluster” is a hybrid's on the slab, corrected to the named method on a cluster that is cut from it, and so isn't independent of that hybrid's."], "members": [{"member": "(000-1) with bilayer steps, at a bare Si atom at a step's edge", "note": "No saddle was found.", "r²SCAN+rVV10": 0.0}, {"member": "(000-1), at a bare C atom", "r²SCAN+rVV10": 0.1, "CCSD(T) on a cluster": 0.18, "HSE06-D3(BJ)": 0.12, "rev-vdW-DF2": 0.1, "RPBE": 0.49, "ωB97M-V": 0.21}, {"member": "(0001) with bilayer steps, at a bare C atom at a step's edge", "r²SCAN+rVV10": 0.33, "CCSD(T) on a cluster": 0.44, "HSE06-D3(BJ)": 0.34, "rev-vdW-DF2": 0.33, "RPBE": 0.72, "ωB97M-V": 0.47}, {"member": "(0001), at a bare Si atom", "note": "No saddle was found.", "r²SCAN+rVV10": 0.0}, {"member": "(11-20), at a bare Si atom", "note": "No saddle was found.", "r²SCAN+rVV10": 0.0}], "agreement": {"margin": 0.03, "all methods but CCSD(T) on a cluster and RPBE": {"on_each_member's_sign": {"agree": 2, "disagree": 0}, "on_each_pair's_order": {"agree": 1, "disagree": 0}}, "all methods": {"on_each_member's_sign": {"agree": 2, "disagree": 0}, "on_each_pair's_order": {"agree": 1, "disagree": 0}}, "HSE06-D3(BJ) against r²SCAN+rVV10": {"on_each_member's_sign": {"agree": 2, "disagree": 0}, "on_each_pair's_order": {"agree": 1, "disagree": 0}, "mean_difference": 0.015, "mean_absolute_difference_as_percent_of_the_mean_size": 7.0, "mean_absolute_difference_in_changes_between_members_as_percent_of_their_mean_size": 4.3}, "rev-vdW-DF2 against r²SCAN+rVV10": {"on_each_member's_sign": {"agree": 2, "disagree": 0}, "on_each_pair's_order": {"agree": 1, "disagree": 0}, "mean_difference": 0.0, "mean_absolute_difference_as_percent_of_the_mean_size": 0.0, "mean_absolute_difference_in_changes_between_members_as_percent_of_their_mean_size": 0.0}, "ωB97M-V against r²SCAN+rVV10": {"on_each_member's_sign": {"agree": 2, "disagree": 0}, "on_each_pair's_order": {"agree": 1, "disagree": 0}, "mean_difference": 0.125, "mean_absolute_difference_as_percent_of_the_mean_size": 58.1, "mean_absolute_difference_in_changes_between_members_as_percent_of_their_mean_size": 13.0}, "CCSD(T) on a cluster against r²SCAN+rVV10": {"on_each_member's_sign": {"agree": 2, "disagree": 0}, "on_each_pair's_order": {"agree": 1, "disagree": 0}, "mean_difference": 0.095, "mean_absolute_difference_as_percent_of_the_mean_size": 44.2, "mean_absolute_difference_in_changes_between_members_as_percent_of_their_mean_size": 13.0}, "RPBE against r²SCAN+rVV10": {"on_each_member's_sign": {"agree": 2, "disagree": 0}, "on_each_pair's_order": {"agree": 1, "disagree": 0}, "mean_difference": 0.39, "mean_absolute_difference_as_percent_of_the_mean_size": 181.4, "mean_absolute_difference_in_changes_between_members_as_percent_of_their_mean_size": 0.0}}}, {"quantity": "the saddle's energy from the gas, in eV", "methods_and_checks": ["Plane-wave PAW DFT on slabs in the DFT code, with no zero-point terms. A learned potential proposed the structures, r²SCAN+rVV10 converged them, and any other method is a single point on those. This sort of step missed our check against measurements. Against the measured activation energy of acetylene's sticking on Si(001), with zero-point terms added and the lowest of our mechanisms, r²SCAN+rVV10 was 0.50 eV too low (311% of its size). On the same structures the error was 0.48 eV (302%) in HSE06-D3(BJ), 0.41 eV (255%) in rev-vdW-DF2, 0.01 eV (6%) in RPBE. An apparent activation energy of sticking is only a rough measure of the saddle's energy from the gas. RPBE has no dispersion term, so can put a state that dispersion binds, as it does a large adsorbed molecule, far too high. The methods' agreement is therefore also counted without it. A value “on a cluster” is a hybrid's on the slab, corrected to the named method on a cluster that is cut from it, and so isn't independent of that hybrid's."], "members": [{"member": "(000-1) with bilayer steps, at a bare Si atom at a step's edge", "note": "A path with no barrier was found."}, {"member": "(000-1), at a bare C atom", "r²SCAN+rVV10": -0.1, "CCSD(T) on a cluster": -0.04, "HSE06-D3(BJ)": -0.14, "rev-vdW-DF2": -0.1, "RPBE": 0.49, "ωB97M-V": -0.03}, {"member": "(0001) with bilayer steps, at a bare C atom at a step's edge", "r²SCAN+rVV10": 0.08, "CCSD(T) on a cluster": 0.16, "HSE06-D3(BJ)": 0.03, "rev-vdW-DF2": 0.09, "RPBE": 0.72, "ωB97M-V": 0.18}, {"member": "(0001), at a bare Si atom", "note": "A path with no barrier was found."}, {"member": "(11-20), at a bare Si atom", "note": "A path with no barrier was found."}], "agreement": {"margin": 0.03, "all methods but CCSD(T) on a cluster and RPBE": {"on_each_member's_sign": {"agree": 0, "disagree": 0, "too_close_to_tell": 2}, "on_each_pair's_order": {"agree": 1, "disagree": 0}}, "all methods": {"on_each_member's_sign": {"agree": 0, "disagree": 1, "too_close_to_tell": 1}, "on_each_pair's_order": {"agree": 1, "disagree": 0}}, "HSE06-D3(BJ) against r²SCAN+rVV10": {"on_each_member's_sign": {"agree": 1, "disagree": 0, "too_close_to_tell": 1}, "on_each_pair's_order": {"agree": 1, "disagree": 0}, "mean_difference": -0.045, "mean_absolute_difference_as_percent_of_the_mean_size": 50.0, "mean_absolute_difference_in_changes_between_members_as_percent_of_their_mean_size": 5.6}, "rev-vdW-DF2 against r²SCAN+rVV10": {"on_each_member's_sign": {"agree": 2, "disagree": 0}, "on_each_pair's_order": {"agree": 1, "disagree": 0}, "mean_difference": 0.005, "mean_absolute_difference_as_percent_of_the_mean_size": 5.6, "mean_absolute_difference_in_changes_between_members_as_percent_of_their_mean_size": 5.6}, "ωB97M-V against r²SCAN+rVV10": {"on_each_member's_sign": {"agree": 1, "disagree": 0, "too_close_to_tell": 1}, "on_each_pair's_order": {"agree": 1, "disagree": 0}, "mean_difference": 0.085, "mean_absolute_difference_as_percent_of_the_mean_size": 94.4, "mean_absolute_difference_in_changes_between_members_as_percent_of_their_mean_size": 16.7}, "CCSD(T) on a cluster against r²SCAN+rVV10": {"on_each_member's_sign": {"agree": 2, "disagree": 0}, "on_each_pair's_order": {"agree": 1, "disagree": 0}, "mean_difference": 0.07, "mean_absolute_difference_as_percent_of_the_mean_size": 77.8, "mean_absolute_difference_in_changes_between_members_as_percent_of_their_mean_size": 11.1}, "RPBE against r²SCAN+rVV10": {"on_each_member's_sign": {"agree": 1, "disagree": 1}, "on_each_pair's_order": {"agree": 1, "disagree": 0}, "mean_difference": 0.615, "mean_absolute_difference_as_percent_of_the_mean_size": 683.3, "mean_absolute_difference_in_changes_between_members_as_percent_of_their_mean_size": 27.8}}}, {"quantity": "the reaction energy, in eV", "methods_and_checks": ["Plane-wave PAW DFT on slabs in the DFT code, with no zero-point terms. A learned potential proposed the structures, r²SCAN+rVV10 converged them, and any other method is a single point on those. This sort of step missed our check against measurements. Against the measured activation energy of acetylene's sticking on Si(001), with zero-point terms added and the lowest of our mechanisms, r²SCAN+rVV10 was 0.50 eV too low (311% of its size). On the same structures the error was 0.48 eV (302%) in HSE06-D3(BJ), 0.41 eV (255%) in rev-vdW-DF2, 0.01 eV (6%) in RPBE. An apparent activation energy of sticking is only a rough measure of the saddle's energy from the gas. RPBE has no dispersion term, so can put a state that dispersion binds, as it does a large adsorbed molecule, far too high. The methods' agreement is therefore also counted without it. A value “on a cluster” is a hybrid's on the slab, corrected to the named method on a cluster that is cut from it, and so isn't independent of that hybrid's."], "members": [{"member": "(000-1) with bilayer steps, at a bare Si atom at a step's edge", "r²SCAN+rVV10": -1.01, "CCSD(T) on a cluster": -0.92, "HSE06-D3(BJ)": -1.09, "rev-vdW-DF2": -0.78, "RPBE": -0.21, "ωB97M-V": -1.03}, {"member": "(000-1), at a bare C atom", "r²SCAN+rVV10": -0.9, "CCSD(T) on a cluster": -0.91, "HSE06-D3(BJ)": -1.02, "rev-vdW-DF2": -0.78, "RPBE": -0.11, "ωB97M-V": -0.94}, {"member": "(0001) with bilayer steps, at a bare C atom at a step's edge", "r²SCAN+rVV10": -0.53, "CCSD(T) on a cluster": -0.51, "HSE06-D3(BJ)": -0.68, "rev-vdW-DF2": -0.41, "RPBE": 0.3, "ωB97M-V": -0.56}, {"member": "(0001), at a bare Si atom", "r²SCAN+rVV10": -1.06, "CCSD(T) on a cluster": -0.98, "HSE06-D3(BJ)": -1.17, "rev-vdW-DF2": -0.83, "RPBE": -0.2, "ωB97M-V": -1.1}, {"member": "(11-20), at a bare Si atom", "r²SCAN+rVV10": -1.09, "CCSD(T) on a cluster": -1.0, "HSE06-D3(BJ)": -1.17, "rev-vdW-DF2": -0.85, "RPBE": -0.25, "ωB97M-V": -1.11}], "agreement": {"margin": 0.03, "all methods but CCSD(T) on a cluster and RPBE": {"on_each_member's_sign": {"agree": 5, "disagree": 0}, "on_each_pair's_order": {"agree": 8, "disagree": 0, "too_close_to_tell": 2}}, "all methods": {"on_each_member's_sign": {"agree": 4, "disagree": 1}, "on_each_pair's_order": {"agree": 7, "disagree": 0, "too_close_to_tell": 3}}, "HSE06-D3(BJ) against r²SCAN+rVV10": {"on_each_member's_sign": {"agree": 5, "disagree": 0}, "on_each_pair's_order": {"agree": 9, "disagree": 0, "too_close_to_tell": 1}, "mean_difference": -0.108, "mean_absolute_difference_as_percent_of_the_mean_size": 11.8, "mean_absolute_difference_in_changes_between_members_as_percent_of_their_mean_size": 14.1}, "rev-vdW-DF2 against r²SCAN+rVV10": {"on_each_member's_sign": {"agree": 5, "disagree": 0}, "on_each_pair's_order": {"agree": 8, "disagree": 0, "too_close_to_tell": 2}, "mean_difference": 0.188, "mean_absolute_difference_as_percent_of_the_mean_size": 20.5, "mean_absolute_difference_in_changes_between_members_as_percent_of_their_mean_size": 27.3}, "ωB97M-V against r²SCAN+rVV10": {"on_each_member's_sign": {"agree": 5, "disagree": 0}, "on_each_pair's_order": {"agree": 9, "disagree": 0, "too_close_to_tell": 1}, "mean_difference": -0.03, "mean_absolute_difference_as_percent_of_the_mean_size": 3.3, "mean_absolute_difference_in_changes_between_members_as_percent_of_their_mean_size": 4.7}, "CCSD(T) on a cluster against r²SCAN+rVV10": {"on_each_member's_sign": {"agree": 5, "disagree": 0}, "on_each_pair's_order": {"agree": 8, "disagree": 0, "too_close_to_tell": 2}, "mean_difference": 0.054, "mean_absolute_difference_as_percent_of_the_mean_size": 6.3, "mean_absolute_difference_in_changes_between_members_as_percent_of_their_mean_size": 21.1}, "RPBE against r²SCAN+rVV10": {"on_each_member's_sign": {"agree": 4, "disagree": 1}, "on_each_pair's_order": {"agree": 8, "disagree": 0, "too_close_to_tell": 2}, "mean_difference": 0.824, "mean_absolute_difference_as_percent_of_the_mean_size": 89.8, "mean_absolute_difference_in_changes_between_members_as_percent_of_their_mean_size": 14.1}}}, {"quantity": "the adsorption energy, in eV", "methods_and_checks": ["Plane-wave PAW DFT on slabs in the DFT code, with no zero-point terms. A learned potential proposed the structures, r²SCAN+rVV10 converged them, and any other method is a single point on those. This sort of step missed our check against measurements. Against the measured activation energy of acetylene's sticking on Si(001), with zero-point terms added and the lowest of our mechanisms, r²SCAN+rVV10 was 0.50 eV too low (311% of its size). On the same structures the error was 0.48 eV (302%) in HSE06-D3(BJ), 0.41 eV (255%) in rev-vdW-DF2, 0.01 eV (6%) in RPBE. An apparent activation energy of sticking is only a rough measure of the saddle's energy from the gas. RPBE has no dispersion term, so can put a state that dispersion binds, as it does a large adsorbed molecule, far too high. The methods' agreement is therefore also counted without it. A value “on a cluster” is a hybrid's on the slab, corrected to the named method on a cluster that is cut from it, and so isn't independent of that hybrid's."], "members": [{"member": "(000-1), at a bare C atom", "r²SCAN+rVV10": -0.2, "CCSD(T) on a cluster": -0.22, "HSE06-D3(BJ)": -0.26, "rev-vdW-DF2": -0.2, "RPBE": 0.15, "ωB97M-V": -0.24}, {"member": "(0001) with bilayer steps, at a bare C atom at a step's edge", "r²SCAN+rVV10": -0.25, "CCSD(T) on a cluster": -0.29, "HSE06-D3(BJ)": -0.31, "rev-vdW-DF2": -0.24, "RPBE": 0.13, "ωB97M-V": -0.3}, {"member": "(0001), at a bare Si atom", "r²SCAN+rVV10": -0.19, "CCSD(T) on a cluster": -0.21, "HSE06-D3(BJ)": -0.26, "rev-vdW-DF2": -0.2, "RPBE": 0.12, "ωB97M-V": -0.23}], "agreement": {"margin": 0.03, "all methods but CCSD(T) on a cluster and RPBE": {"on_each_member's_sign": {"agree": 3, "disagree": 0}, "on_each_pair's_order": {"agree": 2, "disagree": 0, "too_close_to_tell": 1}}, "all methods": {"on_each_member's_sign": {"agree": 0, "disagree": 3}, "on_each_pair's_order": {"agree": 0, "disagree": 0, "too_close_to_tell": 3}}, "HSE06-D3(BJ) against r²SCAN+rVV10": {"on_each_member's_sign": {"agree": 3, "disagree": 0}, "on_each_pair's_order": {"agree": 2, "disagree": 0, "too_close_to_tell": 1}, "mean_difference": -0.0633, "mean_absolute_difference_as_percent_of_the_mean_size": 29.7, "mean_absolute_difference_in_changes_between_members_as_percent_of_their_mean_size": 16.7}, "rev-vdW-DF2 against r²SCAN+rVV10": {"on_each_member's_sign": {"agree": 3, "disagree": 0}, "on_each_pair's_order": {"agree": 2, "disagree": 0, "too_close_to_tell": 1}, "mean_difference": 0.0, "mean_absolute_difference_as_percent_of_the_mean_size": 3.1, "mean_absolute_difference_in_changes_between_members_as_percent_of_their_mean_size": 33.3}, "ωB97M-V against r²SCAN+rVV10": {"on_each_member's_sign": {"agree": 3, "disagree": 0}, "on_each_pair's_order": {"agree": 2, "disagree": 0, "too_close_to_tell": 1}, "mean_difference": -0.0433, "mean_absolute_difference_as_percent_of_the_mean_size": 20.3, "mean_absolute_difference_in_changes_between_members_as_percent_of_their_mean_size": 16.7}, "CCSD(T) on a cluster against r²SCAN+rVV10": {"on_each_member's_sign": {"agree": 3, "disagree": 0}, "on_each_pair's_order": {"agree": 2, "disagree": 0, "too_close_to_tell": 1}, "mean_difference": -0.0267, "mean_absolute_difference_as_percent_of_the_mean_size": 12.5, "mean_absolute_difference_in_changes_between_members_as_percent_of_their_mean_size": 33.3}, "RPBE against r²SCAN+rVV10": {"on_each_member's_sign": {"agree": 0, "disagree": 3}, "on_each_pair's_order": {"agree": 0, "disagree": 0, "too_close_to_tell": 3}, "mean_difference": 0.347, "mean_absolute_difference_as_percent_of_the_mean_size": 162.5, "mean_absolute_difference_in_changes_between_members_as_percent_of_their_mean_size": 116.7}}}]}